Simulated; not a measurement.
{"formula": "SrZnAl", "space_group": "Cmce", "property": "electric field gradients and quadrupole couplings", "method": {"name": "r²SCAN", "program": "dft", "known_error": "In our tests on 74 crystals, 83 quadrupole couplings of various elements lay typically 10% from the measured ones, and within 25% four times in five, though small ones can be far off."}, "notes": ["The gradients are for atoms at rest. Vzz is the tensor's principal value of largest size. A coupling is the size of eQVzz/h, for the isotope's tabulated quadrupole moment Q (Stone, IAEA, INDC(NDS)-0833, 2021)."], "caution": "Some of these results are doubtful; see the notes after them.", "structure": {"cell": {"a": 8.61, "b": 9.165, "c": 7.941}, "sites": [["Sr", "8e", 0.25, 0.1243, 0.25], ["Zn", "8f", 0, 0.1245, 0.5836], ["Al", "8f", 0, 0.1258, 0.9161]], "relaxed_in": "r²SCAN", "starting_structure": "a calculated one from the Alexandria database"}, "values": {"sites": {"Sr": {"Vzz_1e21_V_per_m2": -1.23, "asymmetry": 0.86, "isotope": "87Sr", "quadrupole_coupling_size_MHz": 9.08, "highest_NQR_line_MHz": 1.42}, "Zn": {"Vzz_1e21_V_per_m2": 9.0, "asymmetry": 0.1, "isotope": "67Zn", "quadrupole_coupling_size_MHz": 26.6, "highest_NQR_line_MHz": 7.95}, "Al": {"Vzz_1e21_V_per_m2": 2.59, "asymmetry": 0.07, "Vzz_axis": "along a", "isotope": "27Al", "quadrupole_coupling_size_MHz": 9.18, "highest_NQR_line_MHz": 2.75}}}, "ground_state": {"method": "r²SCAN", "program": "dft", "energy_above_hull_meV_per_atom": 46, "magnetic_order": "none"}, "notes_on_the_results": {"notes": ["By Löwdin's projections, Al's p orbital along the axis of Vzz holds 0.83 electrons, and the two across it 0.94 each on average. These counts move charge from anions to cations, so they compare only between sites with like neighbours, and to about 0.03 electron. In our tests an imbalance of under 0.2 electron followed the gradient poorly.", "At Sr and Zn, a coarser mesh of k-points may change the gradient by up to a quarter, or by 0.04 × 10²¹ V/m² where it is small.", "Where the asymmetry is near 1, Vzz's sign and axis say little.", "The remaining notes are on the crystal's structure and ground state.", "Another structure of this formula, one from Alexandria in space group C2/m, lies 30 meV per atom below the crystal."]}, "run_times": {"this_property": ["r²SCAN single point with electric field gradients, 2 runs (12 atoms): 8 s (300 k-points) and 12 s (600 k-points) on 16 vCPUs (Intel Xeon).", "r²SCAN single point (12 atoms, 300 k-points): 26 s on 16 vCPUs (Intel Xeon).", "Together these used 12 vCPU-minutes."]}}